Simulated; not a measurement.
{"formula": "LaCu2Si2", "space_group": "I4/mmm", "property": "Bader charges", "method": {"name": "r²SCAN, with Bader's analysis of the density", "program": "our DFT code", "known_error": "In our tests on over 100 crystals, our DFT code's and VASP's mean charges of an element differed by 0.01 e in the median, and by about 0.3 e at most, in perchlorates, where our DFT code's match a calculation with all the electrons."}, "notes": ["A Bader charge is not an oxidation state: in a salt it's usually smaller, and in an alloy it also counts how the atoms share the space.", "Our own script averages the atoms' charges, and gives any maximum of the density on a bond between two like atoms of a non-metal or metalloid to those atoms.", "Electrons between the atoms, as in an electride, count as an atom's unless the density has a maximum there."], "caution": "The crystal's structure or ground state is in some doubt; see the notes after the results.", "values": {"mean_charges_e": {"La": 1.51, "Cu": -0.28, "Si": -0.48}, "mean_basin_volumes_Å3": {"La": 20.5, "Cu": 14.3, "Si": 18.0}}, "structure": {"cell": {"a": 4.153, "c": 9.874}, "sites": [["La", "2a", 0, 0, 0], ["Cu", "4d", 0, 0.5, 0.25], ["Si", "4e", 0, 0, 0.3765]], "relaxed_in": "r²SCAN", "starting_structure": "a calculated one from the Materials Project"}, "ground_state": {"method": "r²SCAN", "program": "our DFT code", "energy_above_hull_meV_per_atom": 0, "magnetic_order": "none"}, "notes_on_the_results": {"notes": ["The remaining notes are on the crystal's structure and ground state.", "Learned potentials relaxed some other structures of this formula and put them higher, and DFT didn't calculate them, so one may still be lower."]}, "run_times": {"this_property": ["Our DFT code, r²SCAN single point with Bader charges (5 atoms, 1,125 k-points): 6 s on 4 vCPUs (AMD EPYC)."]}}